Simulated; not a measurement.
{"formula": "AgNi3(HPO4)2(PO4)", "space_group": "C2/c", "property": "a calculation that gave no result", "of": {"calculation": "magnetocrystalline anisotropy", "settings": {"functional": "r2SCAN", "self-consistent": false}}, "method": {"name": "magnetocrystalline anisotropy, for the crystal as relaxed in r²SCAN+U (U = 2.4 eV on Ni)", "program": "dft"}, "notes": ["The remaining notes are on the crystal's structure and ground state.", "In our tests on oxides of divalent Mn or Ni, the gap in r²SCAN with a U was mostly too narrow, by up to 1.8 eV.", "r²SCAN+U can choose the wrong magnetic order, or give one to a crystal that really has none."], "caution": "The crystal's structure or ground state is in some doubt; see the notes after the results.", "structure": {"cell": {"a": 11.81, "b": 12.11, "c": 6.454, "beta": 113.85}, "sites": [["Ag", "4e", 0, 0.041, 0.25], ["Ni", "4e", 0, 0.7256, 0.25], ["Ni", "8f", 0.2121, 0.1631, 0.6225], ["H", "8f", 0.1144, 0.4898, 0.8093], ["P", "4e", 0, 0.318, 0.25], ["P", "8f", 0.2212, 0.1127, 0.1129], ["O", "8f", 0.0354, 0.2433, 0.4637], ["O", "8f", 0.1083, 0.3931, 0.266], ["O", "8f", 0.1374, 0.4059, 0.8435], ["O", "8f", 0.1572, 0.173, 0.8864], ["O", "8f", 0.1623, 0.0004, 0.6042], ["O", "8f", 0.2179, 0.181, 0.3089]], "relaxed_in": "r²SCAN+U (U = 2.4 eV on Ni)", "starting_structure": "a measured one from the Crystallography Open Database"}, "ground_state": {"method": "r²SCAN+U", "program": "dft", "energy_above_hull_meV_per_atom": 0, "magnetic_order": "ferrimagnetic", "kind_of_order_is_decided_in_this_method": false}, "notes_on_the_results": {"notes": ["The anisotropy is not settled, since the spins' response to spin–orbit coupling comes out unstable. An unstable response may be the method's fault, or the calculated collinear order may be no minimum.", "The remaining notes are on the crystal's structure and ground state.", "The magnetic order is undecided, since the lowest states are too close to rank with confidence.", "The gap depends on the order: in r²SCAN+U and on the same k-points, another state, with opposed spins and no net moment, has a gap that is 0.06 eV wider."]}, "run_times": {"this_calculation": ["r²SCAN single point with force-theorem magnetic anisotropy, stopped by an error, 3 runs (42 atoms, 24 k-points, spin-polarised): 89 s to 3.2 min each on 16 vCPUs (AMD EPYC), summing to 6.5 min."]}}